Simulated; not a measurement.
{"formula": "CsBeF3", "space_group": "Pnma", "property": "lattice thermal conductivity", "of": {"temperature_K": 300}, "method": {"name": "the phonons' Boltzmann equation by relaxation times, with three-phonon and isotope scattering, and wave-like tunnelling between branches, on forces from r²SCAN", "program": "The DFT code and phono3py 4.13, with our own scripts for the force constants", "known_error": "In our tests near 300 K, some in PBEsol, crystals that were too anharmonic for this method or had imaginary modes came out at 0.3 to 4 times the measured value."}, "notes": ["An element's sites are numbered in the order in which the structure lists them.", "Wavevectors q are in the reciprocal axes of the conventional cell.", "The remaining notes are on the crystal's structure and ground state.", "The gap of a halide in r²SCAN is typically 25 to 35% too narrow, by our tests."], "caution": "Some of these results are doubtful; see the notes after them.", "structure": {"cell": {"a": 4.823, "b": 6.047, "c": 12.523}, "sites": [["Cs", "4c", 0.2336, 0.25, 0.105], ["Be", "4c", 0.3192, 0.25, 0.8203], ["F", "4c", 0.1411, 0.25, 0.7135], ["F", "8d", 0.2366, 0.5392, 0.382]], "relaxed_in": "r²SCAN", "starting_structure": "a measured one from the Crystallography Open Database"}, "values": {"conductivity_W_per_m_K": null}, "ground_state": {"method": "r²SCAN", "program": "dft", "energy_above_hull_meV_per_atom": 0, "magnetic_order": "none"}, "notes_on_the_results": {"notes": ["The conductivity isn't settled, since the fitted force constants give imaginary phonons, among them a long sound wave of 0.8i cm⁻¹ at q = (0, 1/12, 0) (in the Brillouin zone of Pnma), moving the atoms mostly along c, with 67% of its kinetic energy on Cs and 29% on F (19% on F2), which may be the fit's error or a real instability.", "With the imaginary modes simply left out, phono3py gives 1.1 W/(m K) at 300 K, as a mean over directions, with principal values from 0.42 to 2.3. That is by relaxation times and tunnelling, and without four-phonon scattering. It may be far off, and counts as no value. In our test in DFT, five real crystals with modes of up to 110i cm⁻¹ came out at 0.3 to 1.9 times their measured conductivities.", "In its harmonic spectrum, by frozen waves, a mode at Γ or on the zone's boundary is too soft, beside the calculation's noise, to be sure of its frequency or that it's real."]}, "run_times": {"this_property": ["Drawing of randomly displaced supercells: 2 s on 4 vCPUs (AMD EPYC).", "r²SCAN single point, 60 runs: from 7 s (60 atoms, 4 k-points) to 20 s (100 atoms, 6 k-points) on 16 vCPUs, summing to 10 min.", "r²SCAN single point, 14 runs: from 11 s (60 atoms, 3 k-points) to 21 s (80 atoms, 2 k-points) on 4 vCPUs (AMD EPYC), summing to 4.0 min.", "r²SCAN DFPT permittivity and Born charges with their ground state (20 atoms, 24 k-points, further k-points of its own for the field's response): 12 s on 16 vCPUs (AMD EPYC).", "phono3py, harmonic phonons, after a fit of force constants to given forces (20 atoms, 297 q-points): 95 s on 16 vCPUs (AMD EPYC).", "phono3py, phonon Boltzmann transport by relaxation times with three-phonon scattering, after a fit of force constants to given forces (20 atoms, 297 q-points): 3.5 min on 16 vCPUs (Intel Xeon).", "Together these used 4.4 vCPU-hours."]}}